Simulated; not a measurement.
{"title": "On fluorinated bixbyite Y₂O₃(111), with 3.1 F per nm², one Y atom takes 2 py", "sort": "ligand addition", "process": "A model of a step in thermal atomic layer etching. Materials and reagents are varied systematically, so this pair needn't be a known or workable etch.", "surface": "fluorinated bixbyite Y₂O₃(111), with 3.1 F per nm². The reacting atom is one of the top Y atoms, chosen for its bonds to F. It starts with 3 O and 3 F as neighbours, of which no F is terminal.", "notation": "Each energy is that of its equation's right side less the left, so it's negative where energy is released. What isn't in square brackets is a gas. py is pyridine.", "series": [{"series": "On fluorides and fluorinated surfaces, a metal atom takes 2 py", "what_changes": "the surface", "here": "fluorinated bixbyite Y₂O₃(111), with 3.1 F per nm²"}, {"series": "On fluorinated bixbyite Y₂O₃(111), with 3.1 F per nm², one Y atom takes 2 of a neutral base", "what_changes": "the ligand", "here": "py"}, {"series": "On fluorinated bixbyite Y₂O₃(111), with 3.1 F per nm², one Y atom takes one py after another", "what_changes": "their number", "here": 2}], "method": {"slab": "The slab was cut from the bulk crystal, with 3 trilayers, of which the lowest is held. Some of the top layer's O were each exchanged for two F, at places that were sought with the learned potential PET-MAD and ranked in r²SCAN+rVV10. Its back has the same ending, which is held too. For this record DFT relaxed all but the 43 held atoms of the slab's 126 (Y₄₈O₆₆F₁₂), in a periodic cell of 14.97 by 14.97 Å at 120° (1.94 nm²) that is 27.5 Å high.", "dft": "Plane-wave PAW DFT in our DFT code, with a cutoff of 570 eV (around which the plane waves fade out), the Γ point alone, Gaussian smearing of 0.02 eV and a dipole correction. Each gas is one molecule in a box, at the same cutoff. Structures were converged on r²SCAN+rVV10's own forces, to 0.03 eV/Å unless a doubt says otherwise, by our optimiser, in which a learned potential only chooses the next point. Each energy is then a single point with a search for lower electronic states, magnetic ones included. The values in HSE06-D3(BJ), rev-vdW-DF2, RPBE and ωB97M-V are such single points on r²SCAN+rVV10's structures, and not those methods' own minima or saddles. RPBE has no dispersion term, so can put a state that dispersion binds, as it does a large adsorbed molecule, far too high.", "search": "Each changed surface was searched with the potential PET-MAD-S 1.6, learned from r²SCAN without spin, with D3(BJ) added, in 144 to 528 relaxations from random starts, short hot dynamics, ligands placed anew and hops of anions. Only forms in which every ligand is whole and bonded to the reacting atom, and no other metal atom has moved by over 1.6 Å, were counted. Those counts include a deeper search, from new starts and with more moves of anions, for the surface without its Y atom and 3 F. The vacancy was also searched without the limit on moves, which found nothing over 0.1 eV below the given form. More starts were then made from these states' forms and their relatives' (with other ligands, or more or fewer, on this slab or a like one), and most were first relaxed and ranked with a second learned potential. Such a start led DFT to the given form of [the surface without its Y atom and 3 F]. This record's counts and times leave out that ranking, and the starts that weren't kept. Molecules' shapes and spins were searched with the learned potential OrbMol-v2. DFT relaxed the lowest one or few of each, and its own lowest is given. A lower form may exist."}, "known_errors": ["This sort of step hasn't been checked against measurements on surfaces.", "A search with twice the effort and another seed led DFT to a form of one of the changed surfaces over 0.1 eV lower in 11 of 46 repeated cases (by up to 1.33 eV). Those repeats were made without any deeper search. On halides, slabs with 1.5 to 2.1 times the atoms changed 12 cases' energies by 0.076 eV on average (2.1% of their mean size), and by at most 0.22. VASP, on the same structures and where it found the same total moments, changed 26 cases' energies by 0.035 eV on average (1.3% of their mean size), and by at most 0.18. A finer k-mesh changed 24 cases' energies by 0.007 eV on average (0.2% of their mean size), and by at most 0.08.", "With two or more ligands on the atom, one search alone can miss a far lower form. ", "Molecules and crystals passed our check of the changes between like cases, against measured or tabulated enthalpies, which include the vibrations that these energies lack. r²SCAN+rVV10's mean errors, with their shares of the enthalpies' mean size, were 0.17 eV (5%) for 19 sublimations of halides, 0.10 eV (9%) for 13 gaseous dimers and adducts, 0.31 eV (33%) for 9 gas reactions that each exchange two to four F for Cl (half of it from InF₃ alone) and 0.33 eV (35%) for 4 reactions that form gaseous acetylacetonates. In the first two groups its values mostly lie above the enthalpies. On r²SCAN+rVV10's structures the four shares were 4, 8, 50 and 52% in HSE06-D3(BJ); 11, 10, 39 and 46% in rev-vdW-DF2; 43, 42, 41 and 53% in RPBE; 4, 5, 35 and 24% in ωB97M-V.", "Energies are electronic ones, extrapolated to no smearing, with no zero-point, thermal or entropy terms and no spin–orbit coupling. They hold for this slab and coverage, and the slab's size wasn't varied for this case.", "These are differences between minima. No barrier was calculated, nor any decomposition of the ligands, and each gas is the one written molecule, though some would condense or form larger ones."], "values": [{"quantity": "energy for the atom to leave as its plain halide", "definition": "[the starting surface] → [the surface without its Y atom and 3 F] + YF₃", "eV": {"r²SCAN+rVV10": 8.57, "HSE06-D3(BJ)": 8.31, "rev-vdW-DF2": 7.67, "RPBE": 5.84, "ωB97M-V": 8.84}, "agreement": "The 4 methods with dispersion agree on the sign, and span 1.17 eV, or 14% of r²SCAN+rVV10's value. RPBE, without dispersion, has the same sign as r²SCAN+rVV10."}, {"quantity": "energy of the whole removal from this site", "definition": "[the starting surface] + 2 pyridine → [the surface without its Y atom and 3 F] + YF₃(py)₂", "eV": {"r²SCAN+rVV10": 5.97, "HSE06-D3(BJ)": 5.8, "rev-vdW-DF2": 5.24, "RPBE": 4.0, "ωB97M-V": 6.27}, "agreement": "The 4 methods with dispersion agree on the sign, and span 1.03 eV, or 17% of r²SCAN+rVV10's value. RPBE, without dispersion, has the same sign as r²SCAN+rVV10."}], "notes": ["In 144 relaxations, from the site as it was prepared, the potential found no minimum for the Y atom with 2 py on it, or for a state on the way to it. Most often a ligand was no longer bonded to the reacting atom. So the values that need it aren't given.", "In the search for the surface with 1 py on its Y atom, the learned potential met a form 0.32 eV below its own lowest, in which a ligand was no longer bonded to the reacting atom, and which DFT didn't calculate. That form was passed over, so the state may be metastable."], "states": {"about": "All of these are r²SCAN+rVV10's, unless a key names another method. An atom's number is its place in the cell, and a bonded neighbour is any atom within about 1.3 times the sum of the covalent radii. A slab's gap and edges are those of the whole thin slab at its k-points, surface states and underside included, so they aren't the material's own. Where a molecule has no bound empty level, its LUMO is a state of its box. The dipole is the whole cell's, and is positive where its positive end is on top. Numbers differ from state to state. Positions are those of the reacting atom, its ligands and their bonded neighbours, or of the atoms around a vacancy, with the vacuum along +z.", "each": [{"state": "the starting surface", "formula": "Y₄₈O₆₆F₁₂", "bonded_neighbours_Å": {"Y102": "O86 2.19, O85 2.19, O84 2.19, F121 2.33, F123 2.33, F122 2.33"}, "bonds_that_tie_it_to_the_surface_Å": {"Y102": [2.19, 2.19, 2.19, 2.33, 2.33, 2.33]}, "bader_charges_e": {"Y102": 2.26}, "gap_eV": {"r²SCAN+rVV10": 4.25, "HSE06-D3(BJ)": 5.17}, "band_edges_from_the_vacuum_eV": {"r²SCAN+rVV10": {"highest_filled": -6.06, "lowest_empty": -1.8}, "HSE06-D3(BJ)": {"highest_filled": -6.75, "lowest_empty": -1.59}}, "dipole_e_Å": 0.07, "positions_Å": "O84 9.13 14.06 12.33; O85 7.61 10.98 12.33; O86 5.71 13.84 12.33; Y102 7.48 12.96 13.26; F121 7.43 14.99 14.40; F122 9.27 11.99 14.40; F123 5.75 11.90 14.40"}, {"state": "the surface with 1 py on its Y atom", "formula": "Y₄₈C₅H₅NO₆₆F₁₂", "bonded_neighbours_Å": {"Y102": "O86 2.22, O84 2.22, O85 2.22, F121 2.36, F123 2.37, F122 2.37, N127 2.68"}, "bonds_that_tie_it_to_the_surface_Å": {"Y102": [2.22, 2.22, 2.22, 2.36, 2.37, 2.37]}, "ligands'_bonds_to_metal_atoms_Å": ["py: N127–Y102 2.68"], "rise_from_its_starting_place_Å": 0.18, "bader_charges_e": {"Y102": 2.26, "N127": -1.29, "sum over the ligands": 0.04}, "gap_eV": {"r²SCAN+rVV10": 3.43, "HSE06-D3(BJ)": 4.52}, "dipole_e_Å": 0.73}, {"state": "pyridine", "formula": "C₅H₅N", "bader_charges_e": {"N1": -1.24}}, {"state": "the surface without its Y atom and 3 F", "formula": "Y₄₇O₆₆F₉", "other_starts_relaxed_by_dft_lie_higher_by_eV": [0.17, 0.38, 0.61], "bonded_neighbours_Å": {"O85": "Y109 2.07, Y61 2.15, Y99 2.30", "O84": "Y110 2.07, Y59 2.15, Y100 2.30", "O86": "Y108 2.07, Y60 2.15, Y101 2.31", "F121": "Y109 2.23, Y100 2.24", "F122": "Y108 2.23, Y99 2.24", "F120": "Y110 2.23, Y101 2.24", "Y110": "O84 2.07, O117 2.23, O88 2.24, O92 2.28, F120 2.23", "Y108": "O86 2.07, O119 2.23, O89 2.23, O90 2.28, F122 2.23"}, "gap_eV": {"r²SCAN+rVV10": 3.64, "HSE06-D3(BJ)": 4.48}, "dipole_e_Å": 0.29, "positions_Å": "O84 9.35 14.15 12.23; O85 7.58 10.74 12.23; O86 5.52 13.98 12.23; Y108 4.05 13.18 13.46; Y110 9.39 15.81 13.46; F120 7.50 15.48 14.60; F121 9.66 11.68 14.60; F122 5.29 11.71 14.60"}, {"state": "YF₃(py)₂", "formula": "YC₁₀H₁₀N₂F₃", "other_starts_relaxed_by_dft_lie_higher_by_eV": [0.19], "bonded_neighbours_Å": {"Y1": "F2 2.02, F3 2.06, F4 2.06, N16 2.48, N5 2.48"}, "bader_charges_e": {"Y1": 2.28, "F2": -0.79, "F3": -0.81, "F4": -0.81, "N5": -1.34, "N16": -1.34}, "homo_lumo_gap_eV": {"r²SCAN+rVV10": 4.96, "HSE06-D3(BJ)": 5.76}, "positions_Å": "Y1 11.73 11.28 7.75; F2 12.05 12.42 6.12; F3 10.41 9.74 7.44; F4 12.80 11.89 9.40; N5 9.83 12.30 8.96; C6 8.57 11.91 8.70; C7 7.48 12.45 9.36; C8 7.69 13.42 10.32; C9 8.99 13.82 10.60; C10 10.03 13.23 9.90; H11 8.47 11.13 7.95; H12 6.48 12.11 9.11; H13 6.86 13.86 10.85; H14 9.20 14.57 11.35; H15 11.07 13.48 10.09; N16 13.43 9.48 7.68; C17 14.61 9.64 8.28; C18 15.59 8.65 8.26; C19 15.32 7.46 7.61; C20 14.09 7.29 6.99; C21 13.16 8.32 7.05; H22 14.75 10.58 8.79; H23 16.53 8.82 8.76; H24 16.06 6.67 7.58; H25 13.83 6.37 6.48; H26 12.18 8.24 6.61"}, {"state": "YF₃", "formula": "YF₃", "bonded_neighbours_Å": {"Y1": "F2 1.99, F4 1.99, F3 1.99"}, "bader_charges_e": {"Y1": 2.32, "F4": -0.77}}]}, "run_times": ["r²SCAN+rVV10 relaxation in our DFT code, with the learned potential PET-MAD choosing the steps, 8 runs (122 to 137 atoms): 54 to 110 s each on 16 vCPUs (AMD EPYC, AMD EPYC 9755, Intel Xeon).", "r²SCAN+rVV10 single point in our DFT code, with a search for lower electronic states, 8 runs (122 to 137 atoms): 121 to 283 s each on 16 vCPUs (AMD EPYC, AMD EPYC 9755, Intel Xeon).", "search for low forms with the learned potential PET-MAD and D3(BJ), 6 runs (122 to 137 atoms): 943 to 2,881 s each on 16 vCPUs (AMD EPYC, Intel Xeon).", "search for low forms with the learned potential PET-MAD and D3(BJ) (126 atoms): 2,419 s on 32 vCPUs (AMD EPYC).", "rev-vdW-DF2 single point in our DFT code, with a search for lower electronic states, 3 runs (122 to 137 atoms): 57 to 174 s each on 16 vCPUs (AMD EPYC, AMD EPYC 9755, Intel Xeon Platinum 8488C).", "RPBE single point in our DFT code, with a search for lower electronic states, 3 runs (122 to 137 atoms): 89 to 130 s each on 16 vCPUs (AMD EPYC 9755, Intel Xeon, Intel Xeon 6975P-C).", "HSE06-D3(BJ) single point in our DFT code, with a search for lower electronic states (126 atoms): 28 s on one H200.", "ωB97M-V single point in our DFT code, with a search for lower electronic states (126 atoms): 46 s on one H200.", "HSE06-D3(BJ) single point in our DFT code, with a search for lower electronic states, 2 runs (122 to 137 atoms): 22 to 25 s each on one H100.", "ωB97M-V single point in our DFT code, with a search for lower electronic states, 2 runs (122 to 137 atoms): 58 to 64 s each on one H100.", "search for a molecule's low forms with the learned potential OrbMol-v2, 3 runs (4 to 26 atoms): 13 to 177 s each on 8 vCPUs (AMD EPYC, Intel Xeon).", "r²SCAN+rVV10 relaxation of a molecule in our DFT code, with the learned potential OrbMol-v2 choosing the steps, 4 runs (4 to 26 atoms): 16 to 208 s each on 16 vCPUs (AMD EPYC, Intel Xeon).", "r²SCAN+rVV10 single point of a molecule in our DFT code, with a search for lower electronic states, 2 runs (4 to 11 atoms): 41 to 74 s each on 8 vCPUs (AMD EPYC).", "rev-vdW-DF2 single point of a molecule in our DFT code, with a search for lower electronic states, 2 runs (4 to 11 atoms): 20 to 30 s each on 8 vCPUs (AMD EPYC).", "RPBE single point of a molecule in our DFT code, with a search for lower electronic states, 2 runs (4 to 11 atoms): 12 to 16 s each on 8 vCPUs (AMD EPYC).", "HSE06-D3(BJ) single point of a molecule in our DFT code, with a search for lower electronic states, 2 runs (4 to 11 atoms): 25 to 37 s each on 8 vCPUs (AMD EPYC).", "ωB97M-V single point of a molecule in our DFT code, with a search for lower electronic states, 2 runs (4 to 11 atoms): 92 to 103 s each on 8 vCPUs (AMD EPYC).", "r²SCAN+rVV10 single point of a molecule in our DFT code, with a search for lower electronic states, 2 runs (26 atoms): 111 to 118 s each on 16 vCPUs (AMD EPYC).", "rev-vdW-DF2 single point of a molecule in our DFT code, with a search for lower electronic states (26 atoms): 72 s on 16 vCPUs (AMD EPYC 9755).", "RPBE single point of a molecule in our DFT code, with a search for lower electronic states (26 atoms): 40 s on 16 vCPUs (AMD EPYC 9755).", "HSE06-D3(BJ) single point of a molecule in our DFT code, with a search for lower electronic states (26 atoms): 13 s on one H100.", "ωB97M-V single point of a molecule in our DFT code, with a search for lower electronic states (26 atoms): 59 s on one H100."]}